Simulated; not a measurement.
{"formula": "Nb5Ga3", "space_group": "I4/mcm", "property": "shifts of the vibrations at Γ with pressure", "method": {"name": "harmonic modes at Γ, from force constants by perturbation theory in r²SCAN, in cells with 2% less and more volume, with the shape and atoms relaxed", "program": "The DFT code, with our own scripts for the modes and their slopes", "known_error": "In our only test on a metal, Sb, the slope was nearly twice the measured one, while in 14 insulators without moments, half of 62 measured slopes, all under 10 cm⁻¹ per GPa, were met within 0.4."}, "notes": ["A Grüneisen parameter is −d ln ν/d ln V, and a slope is that times the frequency over the bulk modulus, both at zero pressure and 0 K.", "In our tests, two codes' Grüneisen parameters differed by up to 0.15 for lines above 170 cm⁻¹, and mostly by up to 0.4 for those from 90 to 150, and none under 90 was compared. For a line near 90 cm⁻¹ that pressure softens fast, they were −5.9 and −4.4.", "In our tests on 20 non-magnetic metals in r²SCAN, 1.5 times the k-points along each axis changed the highest line's Grüneisen parameter by 3% or less in 18, and by 10 and 14% in the other two.", "The k-points can move a metal's low modes far: in our tests a denser mesh raised one by half in one metal, and made a large imaginary one real in another."], "caution": "Some of these results are doubtful; see the notes after them.", "structure": {"cell": {"a": 10.318, "c": 5.053}, "sites": [["Nb", "4b", 0, 0.5, 0.25], ["Nb", "16k", 0.0759, 0.2207, 0], ["Ga", "4a", 0, 0, 0.25], ["Ga", "8h", 0.1652, 0.6652, 0]], "relaxed_in": "r²SCAN", "starting_structure": "a calculated one from the Materials Project"}, "values": {"highest_mode_slope_cm-1_per_GPa": 2.8, "highest_mode_gruneisen_parameter": 1.64, "least_gruneisen_parameter_of_modes_from_50_cm-1": 1.0, "modes": [{"frequency_cm-1": 72, "symmetry": "Eg", "allowed_in": "Raman", "gruneisen_parameter": 1.2, "slope_cm-1_per_GPa": 0.5, "kinetic_energy_and_motion": "Nb 59%, Ga 41%"}, {"frequency_cm-1": 111, "symmetry": "B1g", "allowed_in": "Raman", "gruneisen_parameter": 1.0, "slope_cm-1_per_GPa": 0.6, "kinetic_energy_and_motion": "Nb 50%, Ga 50%"}, {"frequency_cm-1": 113, "symmetry": "Eu", "allowed_in": "infrared", "gruneisen_parameter": 1.5, "slope_cm-1_per_GPa": 1.0, "kinetic_energy_and_motion": "Nb 64%, Ga 36%"}, {"frequency_cm-1": 117, "symmetry": "A2g", "allowed_in": "neither Raman nor infrared", "gruneisen_parameter": 2.0, "slope_cm-1_per_GPa": 1.3, "kinetic_energy_and_motion": "Nb 88%"}, {"frequency_cm-1": 127, "symmetry": "B1u", "allowed_in": "neither Raman nor infrared", "gruneisen_parameter": 1.8, "slope_cm-1_per_GPa": 1.3, "kinetic_energy_and_motion": "Ga 59%, Nb 41%"}, {"frequency_cm-1": 139, "symmetry": "A2u", "allowed_in": "infrared", "gruneisen_parameter": 1.5, "slope_cm-1_per_GPa": 1.2, "kinetic_energy_and_motion": "Nb 70%, Ga 30%"}, {"frequency_cm-1": 141, "symmetry": "Eg", "allowed_in": "Raman", "gruneisen_parameter": 1.8, "slope_cm-1_per_GPa": 1.4, "kinetic_energy_and_motion": "Nb 90%"}, {"frequency_cm-1": 143, "symmetry": "B2u", "allowed_in": "neither Raman nor infrared", "gruneisen_parameter": 1.8, "slope_cm-1_per_GPa": 1.5, "kinetic_energy_and_motion": "Nb 100%"}, {"frequency_cm-1": 144, "symmetry": "Eu", "allowed_in": "infrared", "gruneisen_parameter": 1.6, "slope_cm-1_per_GPa": 1.3, "kinetic_energy_and_motion": "Nb 63%, Ga 37%"}, {"frequency_cm-1": 155, "symmetry": "A1g", "allowed_in": "Raman", "gruneisen_parameter": 1.4, "slope_cm-1_per_GPa": 1.3, "kinetic_energy_and_motion": "Nb 64%, Ga 36%"}, {"frequency_cm-1": 159, "symmetry": "B2g", "allowed_in": "Raman", "gruneisen_parameter": 2.1, "slope_cm-1_per_GPa": 1.9, "kinetic_energy_and_motion": "Nb 93%"}, {"frequency_cm-1": 162, "symmetry": "A2g", "allowed_in": "neither Raman nor infrared", "gruneisen_parameter": 1.4, "slope_cm-1_per_GPa": 1.2, "kinetic_energy_and_motion": "Nb 84%, Ga 16%"}, {"frequency_cm-1": 165, "symmetry": "Eg", "allowed_in": "Raman", "gruneisen_parameter": 1.5, "slope_cm-1_per_GPa": 1.4, "kinetic_energy_and_motion": "Nb 54%, Ga 46%"}, {"frequency_cm-1": 168, "symmetry": "A2u", "allowed_in": "infrared", "gruneisen_parameter": 1.6, "slope_cm-1_per_GPa": 1.5, "kinetic_energy_and_motion": "Ga 68%, Nb 32%"}, {"frequency_cm-1": 173, "symmetry": "A1u", "allowed_in": "neither Raman nor infrared", "gruneisen_parameter": 2.63, "slope_cm-1_per_GPa": 2.6, "kinetic_energy_and_motion": "Nb 100%"}, {"frequency_cm-1": 184, "symmetry": "B1g", "allowed_in": "Raman", "gruneisen_parameter": 1.44, "slope_cm-1_per_GPa": 1.5, "kinetic_energy_and_motion": "Nb 96%"}, {"frequency_cm-1": 187, "symmetry": "Eu", "allowed_in": "infrared", "gruneisen_parameter": 1.87, "slope_cm-1_per_GPa": 2.0, "kinetic_energy_and_motion": "Nb 98%"}, {"frequency_cm-1": 188, "symmetry": "B1u", "allowed_in": "neither Raman nor infrared", "gruneisen_parameter": 2.37, "slope_cm-1_per_GPa": 2.5, "kinetic_energy_and_motion": "Nb 59%, Ga 41%"}, {"frequency_cm-1": 190, "symmetry": "A2u", "allowed_in": "infrared", "gruneisen_parameter": 1.43, "slope_cm-1_per_GPa": 1.5, "kinetic_energy_and_motion": "Ga 71%, Nb 29%"}, {"frequency_cm-1": 191, "symmetry": "A1g", "allowed_in": "Raman", "gruneisen_parameter": 2.16, "slope_cm-1_per_GPa": 2.3, "kinetic_energy_and_motion": "Nb 90%"}, {"frequency_cm-1": 198, "symmetry": "Eg", "allowed_in": "Raman", "gruneisen_parameter": 1.3, "slope_cm-1_per_GPa": 1.5, "kinetic_energy_and_motion": "Nb 63%, Ga 37%"}, {"frequency_cm-1": 199, "symmetry": "B2g", "allowed_in": "Raman", "gruneisen_parameter": 1.51, "slope_cm-1_per_GPa": 1.7, "kinetic_energy_and_motion": "Nb 65%, Ga 35%"}, {"frequency_cm-1": 201, "symmetry": "A2g", "allowed_in": "neither Raman nor infrared", "gruneisen_parameter": 1.43, "slope_cm-1_per_GPa": 1.6, "kinetic_energy_and_motion": "Ga 83%, Nb 17%"}, {"frequency_cm-1": 208, "symmetry": "Eu", "allowed_in": "infrared", "gruneisen_parameter": 1.79, "slope_cm-1_per_GPa": 2.1, "kinetic_energy_and_motion": "Nb 93%"}, {"frequency_cm-1": 231, "symmetry": "Eu", "allowed_in": "infrared", "gruneisen_parameter": 1.63, "slope_cm-1_per_GPa": 2.1, "kinetic_energy_and_motion": "Ga 58%, Nb 42%"}, {"frequency_cm-1": 235, "symmetry": "B2g", "allowed_in": "Raman", "gruneisen_parameter": 1.59, "slope_cm-1_per_GPa": 2.1, "kinetic_energy_and_motion": "Nb 53%, Ga 47%"}, {"frequency_cm-1": 235, "symmetry": "Eg", "allowed_in": "Raman", "gruneisen_parameter": 1.77, "slope_cm-1_per_GPa": 2.4, "kinetic_energy_and_motion": "Ga 65%, Nb 35%"}, {"frequency_cm-1": 249, "symmetry": "Eu", "allowed_in": "infrared", "gruneisen_parameter": 1.68, "slope_cm-1_per_GPa": 2.4, "kinetic_energy_and_motion": "Ga 71%, Nb 29%"}, {"frequency_cm-1": 258, "symmetry": "B1g", "allowed_in": "Raman", "gruneisen_parameter": 1.54, "slope_cm-1_per_GPa": 2.2, "kinetic_energy_and_motion": "Nb 54%, Ga 46%"}, {"frequency_cm-1": 265, "symmetry": "A1g", "allowed_in": "Raman", "gruneisen_parameter": 1.84, "slope_cm-1_per_GPa": 2.8, "kinetic_energy_and_motion": "Ga 54%, Nb 46%"}, {"frequency_cm-1": 266, "symmetry": "Eu", "allowed_in": "infrared", "gruneisen_parameter": 1.72, "slope_cm-1_per_GPa": 2.6, "kinetic_energy_and_motion": "Ga 58%, Nb 42%"}, {"frequency_cm-1": 295, "symmetry": "B2g", "allowed_in": "Raman", "gruneisen_parameter": 1.41, "slope_cm-1_per_GPa": 2.4, "kinetic_energy_and_motion": "Nb 88%"}, {"frequency_cm-1": 304, "symmetry": "A2g", "allowed_in": "neither Raman nor infrared", "gruneisen_parameter": 1.64, "slope_cm-1_per_GPa": 2.8, "kinetic_energy_and_motion": "Ga 89%"}], "bulk_modulus_GPa": 176, "percent_change_of_axes_for_1_percent_of_volume": {"a": 0.32, "c": 0.37}}, "ground_state": {"method": "r²SCAN", "program": "dft", "energy_above_hull_meV_per_atom": 10, "magnetic_order": "none"}, "notes_on_the_results": {"notes": ["If it's really a metal, free electrons largely hide the infrared lines.", "A separate calculation of its harmonic spectrum, by frozen waves, found no imaginary mode at its own wavevectors."]}, "run_times": {"this_property": ["r²SCAN relaxation in a fixed cell, 5 runs (16 atoms, 320 k-points): from 14 s to 23 s (both of those: 3 steps) on 16 vCPUs (Intel Xeon), summing to 83 s.", "r²SCAN DFPT Γ-point phonons with their ground state, 3 runs (16 atoms, 320 k-points): 33 to 39 min each on 16 vCPUs (Intel Xeon), summing to 1.8 h.", "Together these used 29 vCPU-hours."]}}